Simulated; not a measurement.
{"formula": "MgRh2Se4", "space_group": "Fd-3m", "property": "infrared spectrum", "method": {"name": "r²SCAN, from the harmonic vibrations at Γ and the Born charges", "program": "dft", "known_error": "In our tests of r²SCAN on 200 measured infrared and Raman lines of 41 crystals, half of the frequencies were within 1.6% and nine in ten within 7%, soft ones worst, but no intensity was compared with a measurement."}, "notes": ["By symmetry, the optical modes are A1g + Eg + 3T2g, seen in Raman spectra alone; 4T1u, seen in infrared spectra alone; and 2A2u + 2Eu + T1g + 2T2u, seen in neither.", "Only a few kinds of bond are examined in naming a mode's motion, so it may also stretch others.", "The lines are at their harmonic, transverse frequencies. Stability away from Γ wasn't calculated. Intensities are areas, averaged over directions and for a mole of the formula as it's written. A relative one has the largest as 100, and is null where symmetry forbids the line. Only the main shares of the kinetic energy are given."], "values": {"infrared_active_lines": 4, "strongest_line_cm-1": 277, "its_intensity_km_per_mol": 537, "total_intensity_km_per_mol": 628, "highest_polar_longitudinal_frequency_cm-1": 286, "lines": [{"frequency_cm-1": 93, "symmetry": "T2u", "relative_intensity": null, "raman_active": false, "kinetic_energy": "Se 60%, Rh 40%"}, {"frequency_cm-1": 132, "symmetry": "T1u", "relative_intensity": 6, "raman_active": false, "kinetic_energy": "Se 56%, Rh 28%, Mg 17%"}, {"frequency_cm-1": 139, "symmetry": "T2g", "relative_intensity": null, "raman_active": true, "kinetic_energy": "Se 72%, Mg 28%"}, {"frequency_cm-1": 160, "symmetry": "Eu", "relative_intensity": null, "raman_active": false, "kinetic_energy": "Se 74%, Rh 26%"}, {"frequency_cm-1": 160, "symmetry": "T1g", "relative_intensity": null, "raman_active": false, "kinetic_energy": "Se 100%"}, {"frequency_cm-1": 172, "symmetry": "Eg", "relative_intensity": null, "raman_active": true, "kinetic_energy": "Se 100%"}, {"frequency_cm-1": 202, "symmetry": "T2g", "relative_intensity": null, "raman_active": true, "kinetic_energy": "Se 98%"}, {"frequency_cm-1": 210, "symmetry": "A2u", "relative_intensity": null, "raman_active": false, "kinetic_energy": "Se 96%"}, {"frequency_cm-1": 224, "symmetry": "Eu", "relative_intensity": null, "raman_active": false, "kinetic_energy": "Rh 74%, Se 26%", "motion": "stretches Rh–Se"}, {"frequency_cm-1": 230, "symmetry": "T1u", "relative_intensity": 8, "raman_active": false, "kinetic_energy": "Rh 68%, Mg 20%", "motion": "stretches Rh–Se"}, {"frequency_cm-1": 232, "symmetry": "T2u", "relative_intensity": null, "raman_active": false, "kinetic_energy": "Rh 60%, Se 40%", "motion": "stretches Rh–Se"}, {"frequency_cm-1": 237, "symmetry": "A1g", "relative_intensity": null, "raman_active": true, "kinetic_energy": "Se 100%"}, {"frequency_cm-1": 242, "symmetry": "A2u", "relative_intensity": null, "raman_active": false, "kinetic_energy": "Rh 96%", "motion": "stretches Rh–Se"}, {"frequency_cm-1": 247, "symmetry": "T1u", "relative_intensity": 3, "raman_active": false, "kinetic_energy": "Rh 51%, Se 42%", "motion": "stretches Rh–Se"}, {"frequency_cm-1": 277, "symmetry": "T1u", "relative_intensity": 100, "raman_active": false, "kinetic_energy": "Mg 53%, Se 32%, Rh 15%", "motion": "stretches Mg–Se"}, {"frequency_cm-1": 293, "symmetry": "T2g", "relative_intensity": null, "raman_active": true, "kinetic_energy": "Mg 70%, Se 30%", "motion": "stretches Mg–Se"}]}, "structure": {"origin_choice": 2, "cell": {"a": 10.62}, "sites": [["Mg", "8a", 0.125, 0.125, 0.125], ["Rh", "16d", 0.5, 0.5, 0.5], ["Se", "32e", 0.2653, 0.2653, 0.2653]], "relaxed_in": "r²SCAN", "starting_structure": "a calculated one from the Alexandria database"}, "ground_state": {"method": "r²SCAN", "program": "dft", "energy_above_hull_meV_per_atom": 32, "magnetic_order": "none"}, "notes_on_the_results": {"notes": ["The Born charges, as means over directions and each element's atoms, are 1.89 for Mg, 0.82 for Rh and −0.88 for Se. A line's dipole needn't follow from the mean Born charges, since their principal values run from 0.21 to 2.03 for Rh. A flat surface's strongest phonon polariton, at which the permittivity is −1, lies at 285 cm⁻¹.", "The remaining notes are on the crystal's structure and ground state.", "At its size, the gap in r²SCAN is typically 20 to 40% too narrow, by our tests, and can be under half the real one."]}, "run_times": {"this_property": ["r²SCAN DFPT Γ-point phonons, permittivity and Born charges with their ground state (14 atoms, 4×4×4 k-mesh, 6×6×6 k-mesh for the density and further k-points of its own for the field's response): 67 s on 16 vCPUs (AMD EPYC)."]}}